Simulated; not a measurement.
{"formula": "YRhGa6", "space_group": "P4/mmm", "property": "electric field gradients and quadrupole couplings", "method": {"name": "r²SCAN", "program": "dft", "known_error": "In our tests on 74 crystals, 83 quadrupole couplings of various elements lay typically 10% from the measured ones, and within 25% four times in five, though small ones can be far off."}, "notes": ["The gradients are for atoms at rest. Vzz is the tensor's principal value of largest size. A coupling is the size of eQVzz/h, for the isotope's tabulated quadrupole moment Q (Stone, IAEA, INDC(NDS)-0833, 2021). A site's number counts its element's sites in the structure's order."], "caution": "Some of these results are doubtful; see the notes after them.", "structure": {"cell": {"a": 4.181, "c": 8.233}, "sites": [["Y", "1a", 0, 0, 0], ["Rh", "1b", 0, 0, 0.5], ["Ga", "2h", 0.5, 0.5, 0.1449], ["Ga", "4i", 0, 0.5, 0.3297]], "relaxed_in": "r²SCAN", "starting_structure": "a calculated one from the Alexandria database"}, "values": {"sites": {"Y": {"Vzz_1e21_V_per_m2": 5.36, "asymmetry": 0.0}, "Rh": {"Vzz_1e21_V_per_m2": 1.27, "asymmetry": 0.0}, "Ga1": {"Vzz_1e21_V_per_m2": -1.97, "asymmetry": 0.0, "Vzz_axis": "along c (towards a neighbouring Ga)", "isotope": "69Ga", "quadrupole_coupling_size_MHz": 8.15, "highest_NQR_line_MHz": 4.08}, "Ga2": {"Vzz_1e21_V_per_m2": 6.09, "asymmetry": 0.38, "Vzz_axis": "at right angles to c", "isotope": "69Ga", "quadrupole_coupling_size_MHz": 25.2, "highest_NQR_line_MHz": 12.9}}}, "ground_state": {"method": "r²SCAN", "program": "dft", "energy_above_hull_meV_per_atom": 45, "magnetic_order": "none"}, "notes_on_the_results": {"notes": ["By Löwdin's projections, Ga1's p orbital along the axis of Vzz holds 0.79 electrons, and the two across it 0.80 each on average; Ga2's p orbital along the axis of Vzz holds 0.58 electrons, and the two across it 0.73 each on average. These counts move charge from anions to cations, so they compare only between sites with like neighbours, and to about 0.03 electron. In our tests an imbalance of under 0.2 electron followed the gradient poorly.", "At Y and Rh, a coarser mesh of k-points may change the gradient by up to a quarter, or by 0.04 × 10²¹ V/m² where it is small."]}, "run_times": {"this_property": ["r²SCAN single point with electric field gradients (8 atoms, 2,744 k-points): 11 s on 16 vCPUs (AMD EPYC).", "r²SCAN single point with electric field gradients (8 atoms, 1,280 k-points): 24 s on 4 vCPUs (AMD EPYC).", "r²SCAN single point (8 atoms, 576 k-points): 18 s on 4 vCPUs (AMD EPYC).", "Together these used 5.7 vCPU-minutes."]}}